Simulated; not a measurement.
{"formula": "Sr7NbSi2N9", "space_group": "P2_1/m", "property": "band gap under pressure", "method": {"name": "r²SCAN, from cells of slightly less and more volume with the shape and atoms relaxed, at 0 K", "program": "dft", "known_error": "In our tests of r²SCAN on nine mostly stiff crystals without moments, the gap's dE/d ln V was on average 1.0 eV from the measured one and its dE/dP 7 meV per GPa, though a soft crystal's error per GPa can be many times that."}, "notes": ["The remaining notes are on the crystal's structure and ground state.", "The gap in r²SCAN is typically 20 to 30% too narrow, by our tests."], "caution": "Some of these results are doubtful; see the notes after them.", "structure": {"cell": {"a": 6.382, "b": 10.314, "c": 9.473, "beta": 90.46}, "sites": [["Sr", "2e", 0.1007, 0.25, 0.205], ["Sr", "4f", 0.0721, 0.5824, 0.1676], ["Sr", "4f", 0.2486, 0.0796, 0.5068], ["Sr", "4f", 0.431, 0.5521, 0.8312], ["Nb", "2e", 0.7163, 0.25, 0.438], ["Si", "2e", 0.3265, 0.25, 0.9334], ["Si", "2e", 0.5402, 0.25, 0.7193], ["N", "2e", 0.2608, 0.25, 0.7461], ["N", "2e", 0.4577, 0.25, 0.3376], ["N", "2e", 0.6067, 0.25, 0.9045], ["N", "4f", 0.1257, 0.605, 0.6521], ["N", "4f", 0.2357, 0.1066, 0.0127], ["N", "4f", 0.3682, 0.616, 0.3709]], "relaxed_in": "r²SCAN", "starting_structure": "a guess, made by putting other elements into another crystal's structure, and relaxing or resizing it with learned potentials"}, "values": {"gap_slope_with_pressure_meV_per_GPa": -4.0, "gap_slope_with_log_volume_eV": 0.37, "least_direct_gap_slope_with_log_volume_eV": 0.37, "hydrostatic_bulk_modulus_GPa": 91.4}, "ground_state": {"method": "r²SCAN", "program": "dft", "energy_above_hull_meV_per_atom": 0, "band_gap_eV": 2.02, "magnetic_order": "none"}, "notes_on_the_results": {"notes": ["With 2% less and more volume (steps of 0.02 in ln V), and the shape and atoms relaxed, the pressure changes by +1.91 and −1.74 GPa, which is a bulk modulus of 91.4 GPa. Each 1% of volume changes a by 0.32%, b by 0.34% and c by 0.35%, and the angles too.", "The r²SCAN gap changes by −9 meV when squeezed and by +6 meV when stretched, so dE/d ln V is 0.37 eV and dE/dP is −4.0 meV per GPa.", "The gap stays direct, so the least direct gap has nearly the same slope.", "A slope of under 1 eV in the volume is within the method's error, so even its sign is unsure."]}, "run_times": {"this_property": ["r²SCAN relaxation in a fixed cell, 7 runs (38 atoms, 60 k-points): from 35 s (3 steps) to 58 s (5 steps) on 16 vCPUs (AMD EPYC), summing to 5.4 min.", "r²SCAN single point with band energies, 3 runs (38 atoms, 16 k-points): from 19 s (bands at 33 k-points) to 34 s (bands at 72 k-points) on 16 vCPUs (AMD EPYC), summing to 75 s.", "Together these used 1.8 vCPU-hours."]}}